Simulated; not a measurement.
{"fragment": "CC(O)CHC(CF)O", "formula": "C5HO2F", "face": "η₂-CuAl(001)", "about": "Part of a network of reactions for the thermal atomic layer deposition of CuAl on itself. The slab was cut from the crystal at rev-vdW-DF2's lattice (a = 12.064, b = 4.085, c = 6.914 Å), and is 11.3 Å thick, with its lowest 70% of atoms held and Al and Cu outermost. That cell is monoclinic, with β = 124.9°. In rev-vdW-DF2 it had the lowest surface energy of 43 endings of 6 low-index faces that aren't polar, each in its smallest cell, at chemical potentials midway between those of the film's equilibria with its two neighbouring solids. In rev-vdW-DF2's tests of this slab with Cl, CO and an adatom, a finer k-mesh than the energies' moved an energy of adsorption by up to 0.02 eV (1.6%), a wider cell (where the site was the same) by 0.01 eV (1.1%), and more held layers by 0.05 eV (3.6%), where the percentages are of those energies' mean size. The film is taken to be this form of the crystal, though it may grow in another, or be amorphous.", "method": "Plane-wave PAW DFT. rev-vdW-DF2 made the structures and vibrations, from starts that learned potentials proposed, and r²SCAN+rVV10, optB88-vdW and RPBE are single points on those structures. optB88-vdW is close kin to rev-vdW-DF2, so their agreement shows little, and RPBE has no dispersion, so it binds large fragments too weakly. A star marks what is adsorbed. Each fragment is alone in its cell on a clean face, where a film that grows is crowded and rough. Energies are electronic, with no zero-point energy unless they say so. The slab is Al60Cu55, with its lowest 80 atoms held, in a cell of 1.23 nm² by 27.5 Å, with a dipole correction. Its k-mesh is 2×2 shifted for structures and 3×3 shifted for energies, which are extrapolated from a Gaussian smearing of 0.2 eV. Each energy had a search for lower electronic states. rev-vdW-DF2's also tested for a magnet, and the other methods have spin only where it found one. Free molecules and solids were relaxed in rev-vdW-DF2 too, in cells and meshes of their own, and each method has one cutoff for them and the slab. Atoms count as bonded within 1.22 times the sum of their covalent radii plus 0.1 Å, and hollows of different stacking aren't told apart. Wavenumbers are with the slab held still, so by the reduced mass the stretch of a bond to one of its atoms is too low, by up to about half where that atom is much the lighter.", "search": "The learned potential PET-MAD relaxed 112 starts, which were made by docking it at random sites. It then tried 96 changes to the lowest. Another learned potential relaxed 144 more starts. DFT relaxed 5 of the proposed structures.", "known_errors": ["Against 9 binding energies of H, O and small molecules on Ru, Rh and Ir, derived from measurements, the mean absolute error was 0.33 eV (29% of the mean size) in rev-vdW-DF2, 0.49 (43%) in r²SCAN+rVV10, 0.33 (29%) in optB88-vdW and 0.29 (25%) in RPBE. In rev-vdW-DF2, all of them were too strong. RPBE's error is mostly that of NH₃ and two alkanes, which it binds too weakly or not at all. In rev-vdW-DF2, 7 differences between them of over 0.2 eV (0.61 on average) were 25% off, and 100% had the right sign. So rev-vdW-DF2 missed our pass mark (0.2 eV and 25%, with differences under 50% off and 85% right in sign). Trends between faces are barely tested. No measured case had a halogen, a precursor or a large ligand, or was on Mo or a compound.", "A random 75 early fragments were searched again, about three times as hard and from another seed. In rev-vdW-DF2 that found a state over 0.1 eV lower (3% of a mean formation energy) in 6 of them, by at most 0.8 eV. The larger ones among them had had about 50 to 65 starts on PET-MAD, where later ones have 112."], "first_starts_that_became_something_else_on_PET-MAD": {"CC(O)CHC(C)O* + F*": 9, "cyclo[C(O)CCFC(O)CH]*": 6, "CFC(O)CHCCO*": 4, "cyclo[C(O)CCH(C(C)(O))]* + F*": 3, "others": 4}, "formation_energy_eV": {"reaction": "5 CH4(g) + 2 H2O(g) + HF(g) → CC(O)CHC(CF)O* + 12 H2(g)", "rev-vdW-DF2": 7.02, "r²SCAN+rVV10": 7.82, "optB88-vdW": 6.59, "RPBE": 9.34, "range": "2.75 eV, 36% of their mean size (1.23 eV without RPBE)", "signs": "agree"}, "in_rev-vdW-DF2": {"bonded": "C to 2 Al and 2 Cu; C to 1 Al and 1 Cu; O to 1 Al (×2); C to 1 Cu; C to 1 Al; F to 1 Al", "bonds_to_the_slab_Å": {"C1–Al(s)": [1.94, 2.06], "C1–Cu(s)": [2.02, 2.14], "C2–Al(s)": [2.24], "C2–Cu(s)": [2.27], "O3–Al(s)": [1.85], "C4–Cu(s)": [2.35], "O7–Al(s)": [1.82], "C8–Al(s)": [1.98], "F9–Al(s)": [1.88]}, "own_bonds_Å": {"C1–C2": 1.45, "C2–O3": 1.35, "C2–C4": 1.42, "C4–H5": 1.09, "C4–C6": 1.47, "C6–O7": 1.35, "C6–C8": 1.38, "C8–F9": 1.54}, "bader_charge_e": -4.06, "bader_charges_e": {"C1": -1.45, "C2": 0.53, "O3": -1.27, "C4": -0.11, "H5": 0.06, "C6": 0.57, "O7": -1.31, "C8": -0.35, "F9": -0.73}, "work_function_eV": {"clean": 4.09, "with_it": 4.78}, "d_band_centre_of_the_bonded_atoms_when_clean_eV": -3.45, "largest_move_of_a_slab_atom_Å": 0.76, "poses_and_their_eV_above_it_on_the_structures_mesh": [["C to 2 Al and 2 Cu; C to 1 Al and 1 Cu; O to 1 Al (×2); C to 1 Cu; C to 1 Al; F to 1 Al", 0.0], ["C to 2 Al and 2 Cu; C to 1 Al; O to 1 Al (×2); C to 2 Al; F to 1 Al", 0.05], ["C to 2 Al and 2 Cu; C to 1 Al (×2); O to 1 Al (×2); C to 1 Al and 1 Cu", 0.22], ["C to 2 Al and 2 Cu; C to 1 Al and 1 Cu; O to 1 Al (×2); C to 1 Al (×2); F to 1 Al", 0.24]], "structure_Å": "C1 0.00 0.00 0.72; C2 0.39 -0.92 1.77; O3 -0.45 -1.95 1.97; C4 1.74 -0.97 2.21; H5 2.07 -1.86 2.77; C6 2.72 0.11 2.10; O7 4.01 -0.29 2.00; C8 2.33 1.42 1.91; F9 3.59 2.28 1.78; Al(s) -1.06 -1.70 0.25; Cu(s) -1.69 0.82 -0.01; Cu(s) 1.62 -1.10 -0.13; Al(s) 1.01 1.63 0.44; Al(s) 4.26 -0.87 0.29; Al(s) 4.06 2.77 0.02"}, "doubts": ["Some of these results are doubtful; see the notes after them."], "notes_on_the_results": {"doubts": ["It moves an atom of the slab by 0.76 Å, so it doesn't simply lie on the face as that was cut.", "In DFT 1 of its 5 starts didn't stay whole, and the lowest of those became CC(O)CHC(C)O* + F*, so this minimum may be a high and short-lived one, whose energy is no guide to how strongly the face binds it."]}, "run_times": ["a search for a fragment's poses with the learned potential PET-MAD (124 atoms): 1,640 s on 16 vCPUs (Intel Xeon).", "relaxations with a learned potential, and not DFT (124 atoms): 19 s on one shared H100.", "rev-vdW-DF2 relaxation of a slab, 6 runs (115 to 124 atoms): 109 to 367 s each on 16 vCPUs (AMD EPYC, Intel Xeon).", "rev-vdW-DF2 single point on a slab, with a search for lower electronic states, 4 runs (115 to 124 atoms): 61 to 1,291 s each on 16 vCPUs (Intel Xeon).", "r²SCAN+rVV10 single point on a slab, with a search for lower electronic states, 2 runs (115 to 124 atoms): 171 to 528 s each on 16 vCPUs (AMD EPYC, Intel Xeon).", "optB88-vdW single point on a slab, with a search for lower electronic states, 2 runs (115 to 124 atoms): 165 to 266 s each on 16 vCPUs (Intel Xeon).", "RPBE single point on a slab, with a search for lower electronic states, 2 runs (115 to 124 atoms): 43 to 63 s each on 16 vCPUs (AMD EPYC).", "rev-vdW-DF2 force constants of an adsorbate by finite differences in the DFT code, 2 runs (124 atoms): 1,068 to 1,402 s each on 16 vCPUs (Intel Xeon)."]}